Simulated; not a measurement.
{"formula": "BaMgBiF", "space_group": "P4/nmm", "property": "lattice thermal conductivity", "of": {"temperature_K": 600}, "method": {"name": "the phonons' Boltzmann equation with three-phonon, four-phonon and isotope scattering, and wave-like tunnelling between branches, on forces from r²SCAN+rVV10", "program": "The DFT code, phono3py 4.13 and FourPhonon 1.3, with our own scripts for the force constants", "known_error": "In our test of r²SCAN near 300 K on 7 crystals with such strongly damped phonons, it was typically a factor of 1.4 from the measured value, and mostly too low."}, "notes": ["The crystal is taken as perfectly ordered, and any mixing of its elements on one kind of site, as in a solid solution, would usually lower the conductivity, and greatly if their masses differ widely.", "The conductivity is a mean over directions, for the perfect lattice as it is at 0 K, whether or not that survives to this temperature.", "The force constants were fitted to the forces in 90 randomly displaced supercells, with Born charges found by perturbation theory with r²SCAN.", "The strongest bonds set the cubic forces' share, which says little of a loosely held atom.", "The carriers' medians are weighted by the heat that each mode carries, and that of the free path needn't be the product of the other two. These medians follow whichever modes still carry the heat, so more scattering can raise them.", "Branches are counted from the lowest at each wavevector.", "The phonons' mesh has 1,183 wavevectors, and a listed mode's share of the heat is that of all its equivalent wavevectors together. The modes nearest Γ also stand for the longer waves that the mesh misses, so their shares, and those of the lowest frequencies, depend on the mesh.", "Tunnelling between branches is in the conductivity, and is left out of the shares of the heat and of the medians.", "Wavevectors q are in the reciprocal axes of the conventional cell.", "The vibrations are calculated without spin–orbit coupling, which can shift them with such heavy atoms.", "The remaining notes are on the crystal's structure and ground state.", "Without spin–orbit coupling, the gap in r²SCAN+rVV10 of a compound of Pb, Bi or Po can be far wider than the real one, as it is in PbTe and Bi₂Te₃.", "With spin–orbit coupling a gap in r²SCAN+rVV10 is usually too narrow, so it needn't be nearer the real one than the gap without."], "caution": "Some of these results are doubtful; see the notes after them.", "values": {"conductivity_W_per_m_K": 1.8, "conductivity_by_axis_W_per_m_K": {"a": 2.0, "b": 2.0, "c": 1.4}, "isotopically_pure_conductivity_W_per_m_K": 1.8, "conductivity_in_100_nm_grains_W_per_m_K": 1.4, "conductivity_by_axis_within_one_100_nm_grain_W_per_m_K": {"a": 1.6, "b": 1.6, "c": 1.1}, "frequency_below_which_heat_is_carried_in_100_nm_grains_cm-1": {"50%": 50, "90%": 187}, "percent_of_heat_by_the_lowest_three_branches_in_100_nm_grains": 59, "lattice_thermal_diffusivity_mm2_per_s": 1.1, "isochoric_heat_capacity_MJ_per_m3_K": 1.55, "heat_carriers": {"median_free_path_nm": 11, "median_speed_km_per_s": 1.7, "median_lifetime_ps": 6.7, "percent_of_heat_capacity_that_carries_half_the_heat": 2.5}, "frequency_below_which_heat_is_carried_cm-1": {"50%": 44, "90%": 106}, "percent_of_heat_by_frequency_cm-1": {"0 to 25": 25, "25 to 50": 34, "50 to 75": 26, "75 to 100": 6, "100 to 125": 1, "125 to 150": 0, "150 to 175": 0, "175 to 200": 2, "200 to 225": 3, "over 225": 3}, "percent_of_heat_by_branch": {"1": 23, "2": 17, "3": 25, "4": 8, "5": 6, "6": 3, "7 to 24": 17}, "modes_that_carry_the_most_heat": [{"branch": 3, "at": "q = (1/13, 0, 0)", "equivalent_wavevectors": 4, "frequency_cm-1": 21, "speed_km_per_s": 3.7, "lifetime_ps": 42, "percent_of_heat": 4.4}, {"branch": 1, "at": "q = (1/13, 0, 1/7)", "equivalent_wavevectors": 8, "frequency_cm-1": 12, "speed_km_per_s": 1.7, "lifetime_ps": 75, "percent_of_heat": 2.7}, {"branch": 3, "at": "q = (0, 0, 1/7)", "equivalent_wavevectors": 2, "frequency_cm-1": 13, "speed_km_per_s": 2.7, "lifetime_ps": 120, "percent_of_heat": 2.7}, {"branch": 3, "at": "q = (1/13, 0, 1/7)", "equivalent_wavevectors": 8, "frequency_cm-1": 27, "speed_km_per_s": 3.5, "lifetime_ps": 13, "percent_of_heat": 2.0}, {"branch": 2, "at": "q = (1/13, 1/13, 0)", "equivalent_wavevectors": 4, "frequency_cm-1": 18, "speed_km_per_s": 2.2, "lifetime_ps": 56, "percent_of_heat": 1.8}, {"branch": 3, "at": "q = (1/13, 1/13, 0)", "equivalent_wavevectors": 4, "frequency_cm-1": 27, "speed_km_per_s": 3.3, "lifetime_ps": 21, "percent_of_heat": 1.6}, {"branch": 1, "at": "q = (1/13, 0, 0)", "equivalent_wavevectors": 4, "frequency_cm-1": 11, "speed_km_per_s": 1.9, "lifetime_ps": 46, "percent_of_heat": 1.4}, {"branch": 1, "at": "q = (1/13, 0, 2/7)", "equivalent_wavevectors": 8, "frequency_cm-1": 18, "speed_km_per_s": 1.8, "lifetime_ps": 40, "percent_of_heat": 1.3}], "heat_capacity_weighted_anharmonic_linewidth_percent_of_frequency": 4.4, "cubic_forces_at_classical_thermal_displacements_percent_of_harmonic": 29, "four_phonon_percent_of_heat_carrying_phonons_scattering": 14, "tunnelling_percent_of_conductivity": 7}, "structure": {"origin_choice": 2, "cell": {"a": 4.656, "c": 9.748}, "sites": [["Ba", "2c", 0.25, 0.25, 0.3655], ["Mg", "2a", 0.75, 0.25, 0], ["Bi", "2c", 0.25, 0.25, 0.8156], ["F", "2b", 0.75, 0.25, 0.5]], "relaxed_in": "r²SCAN+rVV10", "starting_structure": "a calculated one, made by putting other elements into a structure from the Materials Project or the Crystallography Open Database and relaxing it with the learned potential PET-OMat"}, "ground_state": {"method": "r²SCAN+rVV10", "program": "dft", "energy_above_hull_meV_per_atom": 0, "magnetic_order": "none"}, "notes_on_the_results": {"notes": ["The conductivity would be 20% higher without four-phonon scattering, and 3% lower in the relaxation-time approximation.", "Our own correction for the longest sound waves, which phono3py's mesh samples poorly, gives 8% of the conductivity.", "The grains' walls are taken to scatter every phonon. The conductivity in grains includes 0.13 W/(m K) of tunnelling, which was calculated again with the walls' scattering added to the modes' widths. The values by axis within one grain include tunnelling.", "Tunnelling isn't calculated again for the mean values without four-phonon scattering and with one isotope of each element, but is held at 0.13 W/(m K).", "By the fitted force constants, the lowest optical mode at Γ is 62 cm⁻¹, moving the atoms mostly perpendicular to c, with 54% of its kinetic energy on Ba and 35% on Bi; and the lowest mode of the waves that double the cell, at Z, is 35 cm⁻¹, moving the atoms mostly perpendicular to c, with 85% of its kinetic energy on Bi and 10% on Mg. Under 40 cm⁻¹ the fit can be off by tens of cm⁻¹, and can hide a weak instability. A mode can be low because its atoms are heavy, so these shares needn't show which atom is held most loosely.", "At 600 K its phonons are strongly damped. Heat then also shifts their frequencies, which is left out, and can change the value by a third or more.", "A separate calculation of its harmonic spectrum, by frozen waves, found no imaginary mode at its own wavevectors."]}, "run_times": {"this_property": ["Drawing of randomly displaced supercells: 1 s on 4 vCPUs (AMD EPYC).", "r²SCAN+rVV10 single point, 80 runs: from 7 s (24 atoms, 16 k-points) to 32 s (40 atoms, 3×3×3 k-mesh) on 16 vCPUs (AMD EPYC), summing to 16 min.", "r²SCAN+rVV10 single point, 14 runs (24 atoms, 12 k-points): 18 to 31 s each on 4 vCPUs (AMD EPYC), summing to 5.5 min.", "r²SCAN DFPT permittivity and Born charges with their ground state (8 atoms, 100 k-points, 500-point k-mesh for the density and further k-points of its own for the field's response): 41 s on 16 vCPUs (AMD EPYC).", "phono3py and FourPhonon, phonon Boltzmann transport with three-phonon scattering and randomly sampled four-phonon processes, after a fit of force constants to given forces (8 atoms, 1,183 three-phonon q-points): 2.8 min on 16 vCPUs (AMD EPYC).", "Together these used 5.5 vCPU-hours."]}}